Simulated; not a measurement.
{"formula": "HfAu2", "space_group": "I4/mmm", "property": "relaxed structure and ground state", "method": {"name": "r²SCAN+D3", "program": "dft", "in_general": "The crystal is relaxed with density functional theory in a plane-wave PAW code, using r²SCAN+D3, with spin. That is r²SCAN, a meta-GGA functional, with the D3(BJ) correction for dispersion forces. DFT starts from a learned potential's guess (PET-MAD or PET-OMat) where that lies near the starting structure, and from the starting structure too where the guess goes far. A few collinear magnetic orders are tried wherever a moment survives, and the relaxation keeps the starting symmetry unless such an order lowers it. All this is at 0 K, for perfectly ordered crystals, without zero-point energy, spin–orbit coupling or a Hubbard U. D3 adds an attraction between pairs of atoms, whose strength goes by their elements and their numbers of neighbours. It is used with Becke–Johnson damping and without its three-body term. D4 has one, but its pair terms differ too, since they depend on charges and have other fitted numbers. In the binding between layers, chains or molecules, that difference outweighed the triples in about half of 38 crystals that we compared. For some elements the pairs' strength can change abruptly with the number of neighbours, which put steps of up to 75 meV per atom in the energies of their measured crystals as we scaled the cells. Such steps turned up with Cr, Mn, Fe, Co, Ni, Ge, Mo, Tc, Ru, Pd, In, Sn, W, Re, Tl and Pb, though seldom with some of them."}, "caution": "Some of these results are doubtful; see the notes after them.", "values": {"volume_Å3_per_atom": 18.08, "density_g_per_cm3": 17.53, "formation_energy_eV_per_atom": -0.604, "band_gap_eV": 0.0, "magnetic_order": "ferromagnetic", "net_spin_moment_μB_per_formula_unit": 0.17, "largest_atomic_spin_moment_μB": 0.09}, "structure": {"cell": {"a": 3.532, "c": 8.693}, "sites": [["Hf", "2a", 0, 0, 0], ["Au", "4e", 0, 0, 0.3324]], "relaxed_in": "r²SCAN+D3", "starting_structure": "a calculated one from the Materials Project", "before_relaxation": {"space_group": "I4/mmm", "cell": {"a": 3.546, "c": 8.713}, "sites": [["Hf", "2a", 0, 0, 0], ["Au", "4e", 0, 0, 0.3326]]}}, "notes_on_the_results": {"notes": ["Relaxed HfAu₂: space group I4/mmm, 3 atoms in the primitive cell, 18.08 Å³ per atom, 17.53 g/cm³", "Neighbours: Hf has 10 Au at 2.89 Å and 4 Hf at 3.53 Å. Au has 5 Au (4 at 2.88 and 1 at 2.91 Å) and 5 Hf at 2.89 Å.", "Formation energy: −0.604 eV per atom, from hcp Hf (space group P6_3/mmc) and fcc Au (space group Fm-3m).", "Magnetism: undecided, since the lowest states are too close to rank with confidence. The results here are for one of them, which is ferromagnetic, with a net moment of 0.17 μB per formula unit (μ₀M = 0.036 T). The moments within atomic spheres, whose radii are about 0.4 of each atom's shortest bond and so grow with it, are Hf 0.09 μB. DFT often gives a metal weak moments that the real one lacks, so these may not be real.", "No state is clearly lower than this one, of those found from five collinear starts. On the structure relaxed from parallel spins, rougher runs with fewer k-points give the states these energies in meV per Hf: parallel, 0; no moments, +3.3. With each relaxed and with the full k-points, the best other state lies 3.9 meV per Hf higher. One rougher run, whose opposed spins are slight within the atomic spheres, ended 1.5 meV per Hf below parallel spins, and isn't counted among the other states.", "Band gap (r²SCAN+D3): none, so it is a metal. The density of states at the Fermi level, averaged over about 0.1 eV, is 0.36 per eV per atom. Its spin polarisation is 26%, in favour of the majority spin."]}, "run_times": {"this_calculation": ["r²SCAN+D3 single point, 7 runs: from 4 s (3 atoms, 200 k-points, spin-polarised) to 23 s (6 atoms, 288 k-points, spin-polarised, light settings) on 4 vCPUs (AMD EPYC), summing to 65 s.", "r²SCAN+D3 relaxation (3 atoms, 864 k-points, spin-polarised, 5 steps): 12 s on 4 vCPUs (AMD EPYC).", "r²SCAN+D3 relaxation, 2 runs (3 atoms, 4,000 k-points): 13 s (7 steps) and 15 s (spin-polarised, 6 steps) on 16 vCPUs (AMD EPYC).", "r²SCAN+D3 single point with band energies (3 atoms, 4,000 k-points, bands at 348 k-points, spin-polarised): 14 s on 16 vCPUs (AMD EPYC).", "s-dftd3, D3 dispersion energies at several volumes (3 atoms): 1 s on 4 vCPUs (AMD EPYC).", "Together these used 16 vCPU-minutes."]}}